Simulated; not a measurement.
{"film": "amorphous In–Ga–Zn oxide (In:Ga:Zn = 3:1:2)", "defect": "one added H", "series": "Added H atoms in amorphous In–Ga–Zn oxide (In:Ga:Zn = 3:1:2), from site to site", "method": "Plane-wave PAW DFT in our DFT code, at the one k-point (¼, ¼, ¼) and at the film's own fixed lattice. r²SCAN found the structures, with the middle of a smooth cutoff at 330 eV in the searches and then at 540 eV. HSE06, DD-PBE0 and HISS are single points at those structures, at 510 eV. DD-PBE0 has 1/ε∞ = 0.26 of exact exchange, by the film's calculated ε∞, and HISS is a double range-separated hybrid. An even number of electrons was relaxed without spin, and then tested for a lower magnetic state in r²SCAN, but in the hybrids only at saddles with a narrow gap. \"HSE06, relaxed\" is no single point, but has each structure converged again in HSE06. At each charge DFT relaxed starting structures about the site, and for a full shell that stayed there a learned potential proposed more. The lowest form at the site was taken, which needn't be the lowest in the cell. Where hops were searched, it then settled, step by step, into any lower minimum that it reaches with its electrons kept, either over less than 0.2 eV or, if that minimum is no hop away, by a way no higher than its lowest hop. Values are for the settled form unless they say otherwise. H was searched throughout one sphere, of radius 3.5 Å about an O, so its forms lie at different places. At +1 it's a hydroxyl. At −1 it was searched as H⁻ on metal, and separately as a hydroxyl beside two electrons that metals trap within 4.2 Å of the H, and a level takes the lower of those in each method unless it says otherwise. That second search mostly began by drawing two metals together as the O between them made way. It had no learned potential, hops or settling, so how fast its form arises is unknown, and charge 0 wasn't started from it. A hop moves an O or H by over 1.5 Å to another site, or changes what an H is bonded to. It keeps any trapped electrons at every minimum and saddle on its way, and in r²SCAN has a barrier back of at least 0.15 eV. Its barrier is r²SCAN's highest saddle over the start, with no zero-point energy or correction for images. Where it has several, those within 0.1 eV of that one were tested too, and some lower ones, as where its prefactor is large. Its rate adds the waiting time over any of them that lengthens the wait by a quarter or more in some method. An untested one may still be the slowest. A rate is along that one way, and counts no time in any minimum but the start. A hop's end may fall further. A single hop may be undone, so these aren't the activation energies of diffusion. Climbing-image nudged elastic bands (NEBs) ran towards the likeliest neighbouring minima. A saddle was sought at each hump, and any that converged was relaxed down both sides, until saddles, or NEBs with no hump, joined the two ends, or a few rounds had run. The lowest hops found are given, with each sort of end in turn. Rates are from harmonic transition-state theory with quantum modes and no thermal expansion, times Skodje and Truhlar's tunnelling factor for a parabolic barrier. A prefactor is one saddle's rate divided by exp(−barrier/kT), so it includes the zero-point energy, which the barrier leaves out. Every method's rate has r²SCAN's prefactor, in which any other mode within 15 cm⁻¹ of zero counts as 15. The modes are the whole cell's, at the lower cutoff. Structures and charges are r²SCAN's. In, Ga and Zn count as bonded to O within 2.65, 2.35 and 2.5 Å, and to H within 2.45, 2.2 and 2.25. A bond to O is broken or made if it passes that by 0.15 Å on both sides. Coordinates are in Å from the O, the vacant site, the H or the middle of two H.", "film's_making": "The film is modelled by 7 cubic, periodic and stoichiometric cells of 168 atoms, with no surface and no hydrogen of their own. A learned potential cooled each from a melt, at 10 K/ps from 1,900 to 700 K, at no pressure. 1 more of this film's cells was dropped for beginning to crystallise. r²SCAN relaxed the cells to zero pressure, though a cube keeps a shear stress of about 1 GPa, and aged them: it put a vacancy (neutral, and +2) or a proton at each O, or a hydride beside each metal atom, relaxed, undid that and relaxed again, and kept any form that was over 0.04 eV lower with no O–O or metal–metal bond. A wider search can still find lower ones. A sputtered or ALD film isn't made so, and its structure may differ.", "known_errors": "At 34 sites r²SCAN's search was repeated with twice the effort and another seed. Of their 50 lowest barriers, 37 stayed within 0.05 eV. The rest moved by a median of 24%, and three several-fold, mostly as the defect began in another form. At the full cutoff and with opposite finite differences, 12 hops' r²SCAN prefactors moved by 0.08 of a decade (root mean square; 20%), but the harmonic approximation itself wasn't tested. Converged again in cells eight times as large, in r²SCAN at the lower cutoff, 61 barriers moved by 0.10 eV (root mean square; 12% of their mean), and most where the defect rearranges the film widely. Nine more had saddles whose filled level lay over r²SCAN's conduction edge or within 0.3 eV of it, and at least four of those ionised. Even with their electrons kept at the defect, the nine fell by 25% on average (17% in HSE06 at those structures), and two by over 75%. At the same structures, 31 r²SCAN barriers differed in VASP by 0.05 eV (root mean square; 6%). Against the RPA at the same structures, 36 barriers of defects with H were on average 12% lower in r²SCAN, and 7 to 8% in HSE06 and DD-PBE0, while HISS's scattered by 12%. For 24 of bare vacancies, the root mean square difference was 5% in HSE06 and DD-PBE0, 10% in r²SCAN and 14% in HISS. ", "lab_check": "We found no measurement of single hops in a film, or of H⁻'s, so only H⁺'s long-range diffusion was tested. For H⁺ in crystalline In₂O₃, HSE06's diffusivity at 450 °C was 6 times the measured one, within our bar of 30 times, but its activation energy was 44% (0.21 eV) too high, which misses our bar of 25%. In amorphous InGaZnO₄, HSE06's diffusivity (a geometric mean of eight cells) was off from four measured ones by a factor of 12 (from the logarithms' root mean square), within the bar of 30, being about 12 times too low at 100 °C and 19 times too high at 400. Its activation energy was 54% (0.44 eV) over the slope through those four, which misses the bar of 25%, and the other methods' were 46 to 68% over. The search was widened after the first comparison, in which HSE06 had a factor of 14 and 61%. The four are from one study, by way of a later paper's figure, of films rich in H whose ratio we took to be 1:1:1, and don't lie on one line: deuterium's slope up to 200 °C is 0.89 eV, and H's from 300 °C is 1.29. In crystalline ZnO, where we set no bar as measured slopes disagree, HSE06's diffusivity at 300 °C was about 85 times two measured ones, which traps may lower. Models of films' anneals and transistors' drift that were built on like calculations have missed their tests against measurements.", "cell": {"atoms": "In36 Ga12 Zn24 O96", "side_Å": 12.87, "film's_density_g/cm³": 6.19}, "site": "cell 2, site 148, an O that was chosen at random, apart from its cell's others", "charges": [{"charge": "+1", "start": {"hydrogen_is": "a hydroxyl", "hydrogen": [{"nearest_O_Å": 0.992, "next_O_Å": 1.72, "between_those_O_Å": 2.64, "nearest_O's_metals": "Ga at 1.92 Å (5 O), Zn at 2.07 Å (4 O), In at 2.52 Å (5 O)", "Bader_charge_e": 0.62}]}, "search": "35 relaxations at neighbouring places, 33 NEBs and 35 saddles", "hops": [{"hop": "the proton moves to another O", "saddles_on_the_way": 2, "at_the_highest": "H turns on its O", "H_moves_Å": [4.13], "film's_change": {"furthest_move": "Zn by 0.56 Å", "move_over_0.5_Å": "1 Zn and 2 O", "bonds_broken": "1 In–O and 1 Zn–O", "bonds_made": "1 Zn–O"}, "saddle": {"its_unstable_mode_moves_most": "H", "hydrogen": [{"nearest_O_Å": 0.959, "next_O_Å": 2.38, "between_those_O_Å": 2.91, "nearest_O's_metals": "Ga at 1.86 Å (5 O), Zn at 1.94 Å (4 O)", "Bader_charge_e": 0.58}], "atoms_within_3.5_Å_of_the_moving_H_xyz": "H 0.00 0.00 0.00; O 0.24 0.55 0.75; Zn 1.52 -0.87 -1.51; O -0.55 1.23 -1.96; Ga 1.76 1.60 0.76; Zn -0.84 0.87 2.34; O 2.62 0.29 -0.52; O 0.63 -2.50 -0.78; In -2.22 1.52 -0.79; O -3.00 -0.51 -0.26; O -1.89 2.12 1.24; O 0.85 -1.60 2.62; O -1.97 -0.76 2.41", "imaginary_wavenumber_cm⁻¹": 450}, "end": {"hydrogen_is": "a hydroxyl", "hydrogen": [{"nearest_O_Å": 0.977, "next_O_Å": 1.92, "between_those_O_Å": 2.77, "nearest_O's_metals": "Ga at 1.96 Å (6 O), In at 2.17 Å (5 O)", "Bader_charge_e": 0.59}]}, "end_over_the_start_eV": {"r²SCAN": -0.05, "HSE06": -0.06, "DD-PBE0": -0.06, "HISS": -0.02, "HSE06, relaxed": -0.08}, "barrier_eV": {"r²SCAN": 0.55, "HSE06": 0.62, "DD-PBE0": 0.62, "HISS": 0.61, "HSE06, relaxed": 0.64}, "barrier's_range_across_methods": {"eV": 0.09, "percent_of_their_mean": 15}, "zero-point_change_eV": -0.01, "other_saddles_that_slow_it": [{"over_r²SCAN's_highest_eV": {"r²SCAN": 0.0, "HSE06": -0.01, "DD-PBE0": 0.01, "HISS": 0.11}, "imaginary_wavenumber_cm⁻¹": 596, "zero-point_change_eV": -0.11, "prefactor_THz": {"100 °C": 31.0, "250 °C": 13.0, "400 °C": 8.2}}], "rates": {"100 °C": {"prefactor_THz": 1.2, "log10_of_the_rate_per_second": {"r²SCAN": 4.7, "HSE06": 3.6, "DD-PBE0": 3.7, "HISS": 3.4, "HSE06, relaxed": 3.4}, "range_in_decades": 1.3, "H's_rate_over_D's": 1.4}, "250 °C": {"prefactor_THz": 1.3, "log10_of_the_rate_per_second": {"r²SCAN": 6.8, "HSE06": 6.0, "DD-PBE0": 6.1, "HISS": 5.9, "HSE06, relaxed": 5.9}, "range_in_decades": 0.9, "H's_rate_over_D's": 1.4}, "400 °C": {"prefactor_THz": 1.3, "log10_of_the_rate_per_second": {"r²SCAN": 8.0, "HSE06": 7.4, "DD-PBE0": 7.4, "HISS": 7.2, "HSE06, relaxed": 7.3}, "range_in_decades": 0.7, "H's_rate_over_D's": 1.3}}, "notes": ["Its rates, and H's over D's (in r²SCAN), count the other saddle given too, while the barrier and the prefactor beside them are those of r²SCAN's highest alone. A height over it is from single points at both saddles, as the search left them, with spin tested only at a narrow gap. Relaxed HSE06 takes HSE06's."]}, {"hop": "the proton moves to another O", "saddles_on_the_way": 1, "H_moves_Å": [2.0], "film's_change": {"furthest_move": "Zn by 0.53 Å", "move_over_0.5_Å": "1 Zn", "bonds_broken": "1 In–O and 1 Ga–O", "bonds_made": "1 Zn–O"}, "saddle": {"its_unstable_mode_moves_most": "H", "hydrogen": [{"nearest_O_Å": 1.104, "next_O_Å": 1.36, "between_those_O_Å": 2.44, "nearest_O's_metals": "Ga at 1.87 Å (4 O), Zn at 2.02 Å (5 O), In at 2.37 Å (5 O)", "Bader_charge_e": 0.6}], "atoms_within_3.5_Å_of_the_moving_H_xyz": "H 0.00 0.00 0.00; O -0.83 0.53 0.50; O 1.14 -0.29 -0.70; Zn -0.38 -1.00 -1.73; Ga 0.54 1.71 0.96; Zn 2.38 -0.87 0.69; O 1.78 0.70 1.91; O -1.58 0.62 -2.21; O 1.02 2.54 -0.59; Zn -1.79 0.31 2.27; O -0.64 -2.82 -0.87; O -0.64 -1.64 2.47; Zn 2.65 1.12 -1.14; In -2.79 1.19 -0.65; O 1.85 -2.30 1.79", "imaginary_wavenumber_cm⁻¹": 370}, "end": {"hydrogen_is": "a hydroxyl", "hydrogen": [{"nearest_O_Å": 0.986, "next_O_Å": 1.68, "between_those_O_Å": 2.66, "nearest_O's_metals": "Zn at 2.03 Å (4 O), Zn at 2.14 Å (4 O), Zn at 2.19 Å (5 O)", "Bader_charge_e": 0.57}]}, "end_over_the_start_eV": {"r²SCAN": 0.26, "HSE06": 0.28, "DD-PBE0": 0.28, "HISS": 0.29, "HSE06, relaxed": 0.28}, "barrier_eV": {"r²SCAN": 0.6, "HSE06": 0.61, "DD-PBE0": 0.61, "HISS": 0.62, "HSE06, relaxed": 0.61}, "barrier's_range_across_methods": {"eV": 0.03, "percent_of_their_mean": 4}, "zero-point_change_eV": -0.06, "rates": {"100 °C": {"prefactor_THz": 3.9, "log10_of_the_rate_per_second": {"r²SCAN": 4.5, "HSE06": 4.4, "DD-PBE0": 4.3, "HISS": 4.2, "HSE06, relaxed": 4.3}, "range_in_decades": 0.4, "H's_rate_over_D's": 2.4}, "250 °C": {"prefactor_THz": 2.1, "log10_of_the_rate_per_second": {"r²SCAN": 6.6, "HSE06": 6.5, "DD-PBE0": 6.4, "HISS": 6.3, "HSE06, relaxed": 6.4}, "range_in_decades": 0.3, "H's_rate_over_D's": 1.9}, "400 °C": {"prefactor_THz": 1.5, "log10_of_the_rate_per_second": {"r²SCAN": 7.7, "HSE06": 7.6, "DD-PBE0": 7.6, "HISS": 7.5, "HSE06, relaxed": 7.6}, "range_in_decades": 0.2, "H's_rate_over_D's": 1.7}}}, {"hop": "the proton moves to another O", "saddles_on_the_way": 2, "at_the_highest": "H turns on its O", "H_moves_Å": [2.86], "film's_change": {"furthest_move": "Ga by 0.60 Å", "move_over_0.5_Å": "1 Ga", "bonds_broken": "1 In–O", "bonds_made": "1 Ga–O"}, "saddle": {"its_unstable_mode_moves_most": "H", "hydrogen": [{"nearest_O_Å": 0.98, "next_O_Å": 1.78, "between_those_O_Å": 2.63, "nearest_O's_metals": "Ga at 1.90 Å (4 O), In at 2.34 Å (6 O), Zn at 2.49 Å (5 O), In at 2.60 Å (6 O)", "Bader_charge_e": 0.6}], "atoms_within_3.5_Å_of_the_moving_H_xyz": "H 0.00 0.00 0.00; O -0.67 0.06 0.72; O 1.49 -0.84 -0.49; In -0.28 -2.02 -0.81; In 0.91 1.36 1.85; Zn 2.24 0.72 -1.26; Ga -2.35 -0.77 1.02; O 1.54 2.22 0.00; O -1.27 1.93 -1.51; Zn -2.00 2.13 0.34; O 0.41 -2.75 1.14; O -0.83 -1.17 -2.78; Ga 0.31 2.90 -1.30; O -2.34 -2.23 -0.09; O 1.12 1.59 -2.61; O -1.10 2.28 2.10; In 2.66 -1.94 0.87; O -3.38 0.60 0.31; O 0.39 0.15 3.46; Zn -0.57 0.89 -3.32", "imaginary_wavenumber_cm⁻¹": 479}, "end": {"hydrogen_is": "a hydroxyl", "hydrogen": [{"nearest_O_Å": 0.979, "next_O_Å": 1.9, "between_those_O_Å": 2.8, "nearest_O's_metals": "Ga at 1.96 Å (5 O), In at 2.17 Å (6 O), Zn at 2.45 Å (5 O)", "Bader_charge_e": 0.58}]}, "end_over_the_start_eV": {"r²SCAN": 0.41, "HSE06": 0.38, "DD-PBE0": 0.39, "HISS": 0.46, "HSE06, relaxed": 0.37}, "barrier_eV": {"r²SCAN": 0.88, "HSE06": 0.85, "DD-PBE0": 0.85, "HISS": 0.88, "HSE06, relaxed": 0.85}, "barrier's_range_across_methods": {"eV": 0.03, "percent_of_their_mean": 4}, "zero-point_change_eV": -0.02, "rates": {"100 °C": {"prefactor_THz": 2.3, "log10_of_the_rate_per_second": {"r²SCAN": 0.5, "HSE06": 0.9, "DD-PBE0": 0.9, "HISS": 0.4, "HSE06, relaxed": 0.9}, "range_in_decades": 0.5, "H's_rate_over_D's": 1.5}, "250 °C": {"prefactor_THz": 2.0, "log10_of_the_rate_per_second": {"r²SCAN": 3.8, "HSE06": 4.2, "DD-PBE0": 4.1, "HISS": 3.8, "HSE06, relaxed": 4.1}, "range_in_decades": 0.3, "H's_rate_over_D's": 1.4}, "400 °C": {"prefactor_THz": 2.0, "log10_of_the_rate_per_second": {"r²SCAN": 5.7, "HSE06": 6.0, "DD-PBE0": 5.9, "HISS": 5.7, "HSE06, relaxed": 6.0}, "range_in_decades": 0.3, "H's_rate_over_D's": 1.4}}}], "notes": ["It also shifts to and from a neighbouring place, over less than 0.2 eV and with too low a barrier back to count as a hop."]}, {"charge": "−1", "start": {"hydrogen_is": "H on metal", "hydrogen": [{"nearest_O_Å": 2.461, "its_metals": "In at 1.78 Å (5 O), Zn at 1.82 Å (4 O)", "Bader_charge_e": -0.42}]}, "search": "40 relaxations at neighbouring places, 17 NEBs and 22 saddles", "ionising": "It can give electrons to the conduction band, as it becomes a hydroxyl. In r²SCAN the lowest such way found has its top 0.93 eV over the start. That is only an upper bound, and has no rate, since the band lies well over its true edge at this k-point. That way is lower than any hop that was found at this charge, so in r²SCAN it would probably ionise first.", "hops": [{"hop": "H moves among the metals", "saddles_on_the_way": 1, "H_moves_Å": [2.79], "film's_change": {"furthest_move": "O by 1.87 Å", "move_over_0.5_Å": "4 O and 1 In", "bonds_broken": "4 In–O", "bonds_made": "3 In–O, 1 Ga–O and 2 Zn–O"}, "saddle": {"its_unstable_mode_moves_most": "H", "hydrogen": [{"nearest_O_Å": 2.372, "its_metals": "In at 1.76 Å (5 O)", "Bader_charge_e": -0.39}], "atoms_within_3.5_Å_of_the_moving_H_xyz": "H 0.00 0.00 0.00; In 0.33 -0.26 1.71; O -2.08 -1.07 -0.38; Zn 0.33 2.38 -0.31; O 2.11 -1.11 0.50; O -0.48 2.02 1.42; O 0.82 -0.54 -2.35; In -1.54 -0.02 -2.07; In 1.12 -2.30 -0.86; O -1.14 1.99 -1.55; O 2.16 1.87 -0.45; O 0.17 -2.48 1.93; O -1.67 -0.42 2.65; Ga -2.92 -0.92 1.28; Zn 3.29 0.47 0.41; O -3.16 1.10 0.88", "imaginary_wavenumber_cm⁻¹": 91}, "end": {"hydrogen_is": "H on metal", "hydrogen": [{"nearest_O_Å": 2.457, "its_metals": "In at 2.01 Å (5 O), In at 2.01 Å (5 O)", "Bader_charge_e": -0.49}]}, "end_over_the_start_eV": {"r²SCAN": 0.88, "HSE06": 0.89, "DD-PBE0": 0.9, "HISS": 0.96, "HSE06, relaxed": 0.89}, "barrier_eV": {"r²SCAN": 1.08, "HSE06": 1.04, "DD-PBE0": 1.05, "HISS": 1.03, "HSE06, relaxed": 1.05}, "barrier's_range_across_methods": {"eV": 0.04, "percent_of_their_mean": 4}, "zero-point_change_eV": 0.01, "rates": {"100 °C": {"prefactor_THz": 3.6, "log10_of_the_rate_per_second": {"r²SCAN": -2.0, "HSE06": -1.5, "DD-PBE0": -1.6, "HISS": -1.4, "HSE06, relaxed": -1.6}, "range_in_decades": 0.6, "H's_rate_over_D's": 1.1}, "250 °C": {"prefactor_THz": 4.0, "log10_of_the_rate_per_second": {"r²SCAN": 2.2, "HSE06": 2.5, "DD-PBE0": 2.5, "HISS": 2.6, "HSE06, relaxed": 2.5}, "range_in_decades": 0.4, "H's_rate_over_D's": 1.0}, "400 °C": {"prefactor_THz": 4.2, "log10_of_the_rate_per_second": {"r²SCAN": 4.5, "HSE06": 4.8, "DD-PBE0": 4.8, "HISS": 4.9, "HSE06, relaxed": 4.8}, "range_in_decades": 0.3, "H's_rate_over_D's": 1.0}}}, {"hop": "from H on metal to a hydroxyl", "saddles_on_the_way": 2, "H_moves_Å": [2.13], "film's_change": {"furthest_move": "Ga by 0.84 Å", "move_over_0.5_Å": "1 Ga, 1 O, 1 In and 1 Zn", "bonds_broken": "3 In–O and 1 Ga–O", "bonds_made": "1 In–O, 2 Ga–O and 2 Zn–O"}, "saddle": {"its_unstable_mode_moves_most": "H", "hydrogen": [{"nearest_O_Å": 1.355, "next_O_Å": 2.41, "between_those_O_Å": 3.04, "nearest_O's_metals": "Ga at 1.88 Å (4 O), Zn at 2.04 Å (4 O), In at 2.06 Å (5 O)", "its_metals": "In at 1.78 Å (3 O)", "Bader_charge_e": 0.09}], "atoms_within_3.5_Å_of_the_moving_H_xyz": "H 0.00 0.00 0.00; O 0.94 -0.94 -0.25; In -1.05 -0.09 1.43; Zn 2.17 0.68 -0.10; O 0.93 2.02 -0.95; Zn -0.90 2.40 -0.58; In -0.12 -2.28 -1.40; O -0.38 -0.47 -2.77; O -0.99 -2.31 1.43; O 0.42 0.00 2.97; Ga 1.89 -2.24 0.73; O -2.84 -0.92 -0.73; In 1.01 1.26 -2.95; O 2.82 0.49 -1.95; O 2.97 0.67 1.68", "imaginary_wavenumber_cm⁻¹": 1264}, "end": {"hydrogen_is": "a hydroxyl", "hydrogen": [{"nearest_O_Å": 0.997, "next_O_Å": 2.49, "between_those_O_Å": 2.97, "nearest_O's_metals": "Ga at 1.93 Å (4 O), In at 2.11 Å (5 O), Zn at 2.14 Å (5 O)", "Bader_charge_e": 0.49}], "trapped_electrons": {"of_the_highest_filled_level": "In with 3 O has 22% (and gains 0.90 e), Zn with 4 O has 7% (and gains 0.11 e)", "closest_of_those_metals": "In–Zn at 2.95 Å, against 3.47 in the perfect film"}}, "end_over_the_start_eV": {"r²SCAN": 1.54, "HSE06": 1.51, "DD-PBE0": 1.54, "HISS": 1.75, "HSE06, relaxed": 1.5}, "barrier_eV": {"r²SCAN": 1.92, "HSE06": 1.94, "DD-PBE0": 1.97, "HISS": 2.17, "HSE06, relaxed": 1.95}, "barrier's_range_across_methods": {"eV": 0.25, "percent_of_their_mean": 12}, "zero-point_change_eV": -0.05, "rates": {"100 °C": {"prefactor_THz": 150.0, "log10_of_the_rate_per_second": {"HSE06": -12.1, "DD-PBE0": -12.5, "HISS": -15.1, "HSE06, relaxed": -12.2}, "range_in_decades": 3.0, "H's_rate_over_D's": 3.5}, "250 °C": {"prefactor_THz": 60.0, "log10_of_the_rate_per_second": {"HSE06": -5.0, "DD-PBE0": -5.2, "HISS": -7.1, "HSE06, relaxed": -5.0}, "range_in_decades": 2.1, "H's_rate_over_D's": 2.1}, "400 °C": {"prefactor_THz": 42.0, "log10_of_the_rate_per_second": {"HSE06": -0.9, "DD-PBE0": -1.2, "HISS": -2.6, "HSE06, relaxed": -1.0}, "range_in_decades": 1.7, "H's_rate_over_D's": 1.8}}, "notes": ["At the saddle, in r²SCAN, the highest filled level lies over the conduction edge or within 0.3 eV of it, so in a larger cell the band may take its electrons.", "At the end, in r²SCAN, the highest filled level lies over the conduction edge or within 0.3 eV of it, so in a larger cell the band may take its electrons."]}]}], "note_on_the_runs": "A run of rough relaxations has up to four, with the time of all and the steps of the longest.", "run_times": ["rough r²SCAN relaxations of a search, in our DFT code, 21 runs (169 atoms): 106 to 655 s each on 8 vCPUs (AMD EPYC, Intel Xeon).", "rough r²SCAN bands, with their saddles and descents, in our DFT code, 50 runs (169 atoms): 179 to 2,268 s each on 8 vCPUs (AMD EPYC).", "r²SCAN saddle search and single point, in our DFT code, 6 runs (169 atoms): 213 to 285 s each on 8 vCPUs (AMD EPYC).", "single points in HSE06, DD-PBE0, HISS, with the search for lower states, in our DFT code, 10 runs (169 atoms): 40 to 105 s each on one H200.", "HSE06 saddle search and single point, in our DFT code, 5 runs (169 atoms): 29 to 36 s each on one H200.", "r²SCAN relaxation and single point, in our DFT code, 5 runs (169 atoms): 180 to 264 s each on 8 vCPUs (AMD EPYC).", "HSE06 relaxation and single point, in our DFT code, 5 runs (169 atoms): 23 to 29 s each on one H200.", "the whole cell's rough r²SCAN force constants, by finite differences, in our DFT code, 7 runs (169 atoms): 171 to 190 s each on one H200.", "the whole cell's rough r²SCAN force constants, by finite differences, in our DFT code (169 atoms): 200 s on one H100.", "single points in r²SCAN, HSE06, DD-PBE0, HISS, with the search for lower states, in our DFT code, 2 runs (169 atoms): 46 to 53 s each on one H100."]}